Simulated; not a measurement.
{"formula": "Nd3NiAlS7", "space_group": "P6_3", "property": "lattice thermal conductivity", "of": {"temperature_K": 600}, "method": {"name": "the phonons' Boltzmann equation with three-phonon, four-phonon and isotope scattering but none by spins, and wave-like tunnelling between branches, on forces from r²SCAN", "program": "Our DFT code, phono3py 4.13 and FourPhonon 1.3, with our own scripts for the force constants", "known_error": "In our test of r²SCAN near 300 K on 7 crystals with such strongly damped phonons, it was typically a factor of 1.4 from the measured value, and mostly too low. None of those was a metal or a magnet, or held hydrogen."}, "notes": ["The crystal is taken as perfectly ordered, and any mixing of its elements on one kind of site, as in a solid solution, would usually lower the conductivity, and greatly if their masses differ widely.", "The conductivity is a mean over directions, for the perfect lattice as it is at 0 K, whether or not that survives to this temperature.", "The force constants were fitted to the forces in 58 randomly displaced supercells, with Born charges found by perturbation theory in our DFT code with PBEsol+U, on the crystal as relaxed in that, with a U of 6.2 eV on Ni.", "The forces are those of the antiferromagnetic state that was calculated, at 0 K. Heat that the spins carry is left out, and so is their scattering of phonons. That scattering would lower the lattice's part, above all where the spins are disordered. In our test at 300 K, MnF₂, MnO and MnTe, and NiO and Fe₂O₃ with a U, came out at 0.7 to 1.4 times their measured conductivities, but Cr₂O₃ at 3.4 times.", "The strongest bonds set the cubic forces' share, which says little of a loosely held atom.", "The carriers' medians are weighted by the heat that each mode carries, and that of the free path needn't be the product of the other two. These medians follow whichever modes still carry the heat, so more scattering can raise them.", "Branches are counted from the lowest at each wavevector.", "The phonons' mesh has 225 wavevectors, and a listed mode's share of the heat is that of all its equivalent wavevectors together. The modes nearest Γ also stand for the longer waves that the mesh misses, so their shares, and those of the lowest frequencies, depend on the mesh.", "Tunnelling between branches is in the conductivity, and is left out of the shares of the heat and of the medians.", "The 4f levels of Nd, which scatter phonons and hold heat in a real crystal, are left out.", "An element's sites are numbered in the order in which the structure lists them.", "The heat capacity and the diffusivity too are the vibrations' alone.", "Wavevectors q are in the reciprocal axes of the conventional cell.", "Our tests of these vibrations against measurement had no crystal with a partly filled 4f shell in the core.", "The remaining notes are on the crystal's structure and ground state.", "Nd is calculated as trivalent, with its 4f electrons held in the core, so their moment and levels are left out. Its PAW file is pslibrary's, regenerated with an added f projector that was set by agreement with VASP.", "r²SCAN can choose the wrong magnetic order, or give one to a crystal that really has none."], "caution": "Some of these results are doubtful; see the notes after them.", "structure": {"cell": {"a": 9.877, "c": 6.203}, "sites": [["Nd", "6c", 0.1538, 0.3759, 0], ["Ni", "2a", 0, 0, 0.3219], ["Al", "2b", "1/3", "2/3", 0.4237], ["S", "2b", "1/3", "2/3", 0.7821], ["S", "6c", 0.0952, 0.2264, 0.5834], ["S", "6c", 0.0943, 0.5709, 0.2787]], "relaxed_in": "r²SCAN", "starting_structure": "a calculated one from the Materials Project"}, "values": {"conductivity_W_per_m_K": 0.99, "conductivity_by_axis_W_per_m_K": {"a": 0.84, "b": 0.84, "c": 1.3}, "isotopically_pure_conductivity_W_per_m_K": 0.99, "conductivity_in_100_nm_grains_W_per_m_K": 0.84, "conductivity_by_axis_within_one_100_nm_grain_W_per_m_K": {"a": 0.72, "b": 0.72, "c": 1.1}, "frequency_below_which_heat_is_carried_in_100_nm_grains_cm-1": {"50%": 39, "90%": 101}, "percent_of_heat_by_the_lowest_three_branches_in_100_nm_grains": 71, "lattice_thermal_diffusivity_mm2_per_s": 0.53, "isochoric_heat_capacity_MJ_per_m3_K": 1.85, "heat_carriers": {"median_free_path_nm": 18, "median_speed_km_per_s": 2.3, "median_lifetime_ps": 6.4, "percent_of_heat_capacity_that_carries_half_the_heat": 0.46}, "frequency_below_which_heat_is_carried_cm-1": {"50%": 37, "90%": 85}, "percent_of_heat_by_frequency_cm-1": {"0 to 40": 57, "40 to 60": 21, "60 to 80": 10, "80 to 100": 3, "100 to 120": 2, "120 to 140": 2, "over 140": 5}, "percent_of_heat_by_branch": {"1": 29, "2": 27, "3": 21, "4": 4, "5": 2, "6": 2, "7 to 72": 16}, "modes_that_carry_the_most_heat": [{"branch": 3, "at": "q = (0, 0, 1/9)", "equivalent_wavevectors": 2, "frequency_cm-1": 27, "speed_km_per_s": 4.4, "lifetime_ps": 25, "percent_of_heat": 7.0}, {"branch": 1, "at": "q = (1/5, 0, 0)", "equivalent_wavevectors": 6, "frequency_cm-1": 21, "speed_km_per_s": 2.6, "lifetime_ps": 18, "percent_of_heat": 6.7}, {"branch": 2, "at": "q = (1/5, 0, 1/9)", "equivalent_wavevectors": 12, "frequency_cm-1": 27, "speed_km_per_s": 2.5, "lifetime_ps": 11, "percent_of_heat": 6.5}, {"branch": 2, "at": "q = (1/5, 0, 0)", "equivalent_wavevectors": 6, "frequency_cm-1": 22, "speed_km_per_s": 2.7, "lifetime_ps": 15, "percent_of_heat": 6.0}, {"branch": 3, "at": "q = (1/5, 0, 1/9)", "equivalent_wavevectors": 12, "frequency_cm-1": 45, "speed_km_per_s": 3.4, "lifetime_ps": 5.8, "percent_of_heat": 5.9}, {"branch": 1, "at": "q = (1/5, 0, 1/9)", "equivalent_wavevectors": 12, "frequency_cm-1": 22, "speed_km_per_s": 2.2, "lifetime_ps": 13, "percent_of_heat": 5.4}, {"branch": 3, "at": "q = (1/5, 0, 0)", "equivalent_wavevectors": 6, "frequency_cm-1": 35, "speed_km_per_s": 3.5, "lifetime_ps": 7.9, "percent_of_heat": 5.4}, {"branch": 1, "at": "q = (1/5, 0, 2/9)", "equivalent_wavevectors": 12, "frequency_cm-1": 34, "speed_km_per_s": 2.5, "lifetime_ps": 7.8, "percent_of_heat": 3.4}], "heat_capacity_weighted_anharmonic_linewidth_percent_of_frequency": 4.9, "cubic_forces_at_classical_thermal_displacements_percent_of_harmonic": 25, "four_phonon_percent_of_heat_carrying_phonons_scattering": 8, "tunnelling_percent_of_conductivity": 26}, "ground_state": {"method": "r²SCAN", "program": "our DFT code", "energy_above_hull_meV_per_atom": 0, "magnetic_order_without_4f_moments": "antiferromagnetic"}, "notes_on_the_results": {"notes": ["The conductivity would be 7% higher without four-phonon scattering, and unchanged in the relaxation-time approximation.", "Our own correction for the longest sound waves, which phono3py's mesh samples poorly, gives 14% of the conductivity.", "The grains' walls are taken to scatter every phonon. The conductivity in grains includes 0.26 W/(m K) of tunnelling, which was calculated again with the walls' scattering added to the modes' widths. The values by axis within one grain include tunnelling.", "Tunnelling isn't calculated again for the mean values without four-phonon scattering and with one isotope of each element, but is held at 0.26 W/(m K).", "By the fitted force constants, the lowest optical mode at Γ is 47 cm⁻¹, moving the atoms mostly perpendicular to c, with 86% of its kinetic energy on Nd and 13% on S; and the lowest mode of the waves that double the cell, at M, is 40 cm⁻¹, moving the atoms mostly perpendicular to c, with 77% of its kinetic energy on Nd and 20% on S (12% on S3). A mode can be low because its atoms are heavy, so these shares needn't show which atom is held most loosely.", "At 600 K its phonons are strongly damped. Heat then also shifts their frequencies, which is left out, and can change the value by a third or more.", "A separate calculation of its harmonic spectrum, by frozen waves, found no imaginary mode at its own wavevectors.", "The remaining notes are on the crystal's structure and ground state.", "Without a U, the gap in r²SCAN of a compound with moments on an open d shell can be several times too narrow."]}, "run_times": {"this_property": ["Drawing of randomly displaced supercells: 2 s on 4 vCPUs (AMD EPYC).", "Our DFT code, r²SCAN single point, 62 runs (spin-polarised): from 15 s (72 atoms, 4 k-points) to 2.8 min (120 atoms, 12 k-points) on 16 vCPUs (AMD EPYC), summing to 47 min.", "Our DFT code, PBEsol+U single point (24 atoms, 36 k-points, spin-polarised): 98 s on 4 vCPUs (AMD EPYC).", "Our DFT code, PBEsol+U single point (24 atoms, 96 k-points, spin-polarised): 58 s on 16 vCPUs (AMD EPYC).", "Our DFT code, PBEsol+U relaxation (24 atoms, 36 k-points, spin-polarised, 7 steps): 2.4 min on 16 vCPUs (AMD EPYC).", "Our DFT code, PBEsol+U single point with band energies, 2 runs (24 atoms, 96 k-points, spin-polarised): 68 s (bands at 41 k-points) and 1.7 min (bands at 59 k-points) on 16 vCPUs (AMD EPYC).", "Our DFT code, PBEsol+U DFPT permittivity and Born charges with their ground state (24 atoms, 45 k-points, 96-point k-mesh for the field's response in a reduced basis, spin-polarised): 8.8 min on 16 vCPUs (AMD EPYC).", "phono3py and FourPhonon, phonon Boltzmann transport with three-phonon scattering and randomly sampled four-phonon processes, after a fit of force constants to given forces (24 atoms, 225 three-phonon q-points): 4.1 min on 16 vCPUs (AMD EPYC).", "Together these used 18 vCPU-hours."]}}